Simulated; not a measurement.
{"formula": "CoTi2O5", "space_group": "C2/c", "property": "magnetic ordering temperature, exchange couplings and magnons", "method": {"name": "r²SCAN+U (U = 2.3 eV on Co and 1.4 eV on Ti) fit to collinear orders' energies, with a classical Monte Carlo", "program": "The DFT code and UppASD 6.0.2", "known_error": "On oxides and fluorides with a U it was mostly too low, and came within a quarter of the measured ordering temperature for 7 of 9 in our first test but only 1 of 11 in a second, where it gave 0.1 to 2 times the measured one, and it was far too high for a ferromagnetic iodide."}, "notes": ["These values belong to the calculated collinear order, which may well not be the real one, and another order would have others.", "The couplings are from the energies of collinear orders, with the relaxed crystal held. 16 runs were made, in cells of up to 32 atoms. The k-meshes have 30 to 72 points.", "The Curie–Weiss temperature is much rougher than an ordering temperature, and can have the wrong sign where couplings compete.", "A coupling's neighbours are the number of such pairs that an atom of its first site has, on average.", "With the same couplings, quantum spins S would have mean-field and Curie–Weiss temperatures (S + 1)/S times as large as these classical ones.", "With a U the couplings and magnons may still be too strong. Classical spins order too low, which can hide that in the temperature.", "The remaining notes are on the crystal's structure and ground state.", "In our tests on oxides, the gap in r²SCAN with a U missed measured ones by 0.5 eV on average, and was about as often too wide as too narrow.", "r²SCAN+U can choose the wrong magnetic order, or give one to a crystal that really has none."], "caution": "Some of these results are doubtful; see the notes after them.", "structure": {"cell": {"a": 10.023, "b": 5.147, "c": 7.046, "beta": 110.52}, "sites": [["Co", "4a", 0, 0, 0], ["Ti", "8f", 0.1333, 0.4846, 0.2182], ["O", "4e", 0, 0.2163, 0.25], ["O", "8f", 0.086, 0.3569, 0.944], ["O", "8f", 0.1946, 0.1735, 0.6656]], "relaxed_in": "r²SCAN+U (U = 2.3 eV on Co and 1.4 eV on Ti)", "starting_structure": "a calculated one from the Open Quantum Materials Database"}, "values": {"neel_temperature_K": null, "mean_field_temperature_K": null, "curie_weiss_temperature_K": -8.5, "model_keeps_the_order": null, "magnon_bandwidth_meV": null, "mean_spins_with_what_they_induce_μB": {"Co": 3.0}, "chief_couplings": [{"pair": "Co–Co", "distance_Å": 3.52, "neighbours": 2, "spins": "opposed", "J_meV": -0.76}, {"pair": "Co–Co", "distance_Å": 5.15, "neighbours": 2, "spins": "opposed", "J_meV": -0.13}, {"pair": "Co–Co", "distance_Å": 5.64, "neighbours": 2, "spins": "half opposed", "J_meV": -0.17}, {"pair": "Co–Co", "distance_Å": 5.64, "neighbours": 4, "spins": "half opposed", "J_meV": -0.02}]}, "ground_state": {"method": "r²SCAN+U", "program": "dft", "energy_above_hull_meV_per_atom": 25, "magnetic_order": "antiferromagnetic"}, "notes_on_the_results": {"notes": ["They are fitted to E = −Σ J e·e over pairs of unit vectors, so a positive J favours parallel spins. There are 7 couplings, out to 7.0 Å, which take in those of longer bonds. Of the couplings, 3 are too small to tell from none, and taken as none. The fit misses the energies by 0.02 meV per spin, where those energies span 2.0 meV per spin.", "All of one atom's couplings add up to: Co +1.79 meV. In such a sum each counts as positive where it favours this order. In the model, parallel spins lie 2.0 meV per spin above this order, with the structure held.", "Cooled in UppASD, the model ends in a spiral or canted state, 0.02 meV per spin below this order. That gain is 1.9% of the cooled state's energy. In that state the Co–Co pairs at 5.64 Å that are parallel in this order have a mean cosine of −0.07, and the Co–Co pairs at 5.64 Å that are opposed in this order have a mean cosine of −0.07. The gain is under twice what the fit misses its own energies by, so it doesn't show which state is really lower.", "In a classical Monte Carlo (UppASD) the cooled state orders at 2.5 K, against 7.1 K in mean field. Since that state isn't the collinear order that was calculated, neither of its temperatures is given as a value.", "The remaining notes are on the crystal's structure and ground state.", "The crystal lies 25 meV per atom above another structure of this formula, one from the Materials Project in space group Cmcm."]}, "run_times": {"this_property": ["r²SCAN+U single point, 15 runs (spin-polarised): from 12 s (16 atoms, 72 k-points) to 42 s (32 atoms, 36 k-points) on 16 vCPUs (AMD EPYC), summing to 5.5 min.", "r²SCAN+U single point (16 atoms, 72 k-points, spin-polarised): 21 s on 4 vCPUs (AMD EPYC).", "UppASD, classical Heisenberg Monte Carlo temperature scan with the model's ground state (4 spins and 20 couplings per cell, supercells of some thousands of spins): 24 s on 16 vCPUs (AMD EPYC).", "Together these used 97 vCPU-minutes."]}}